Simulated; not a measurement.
{"about": "The threshold displacement energy is the least kinetic energy that one atom of a crystal has to be given for a defect to be left behind. It decides which ions and electrons damage the crystal in plasma etching, ion implantation and electron microscopy, and it depends strongly on the direction of the kick. This record gathers one atom's thresholds in all the directions that were calculated, each of which has a record of its own. Simulators of implantation and radiation damage take the mean over directions. The damage may be among any of the crystal's elements, and not only the struck one.", "case": "C, bonded to 4 C, in C (diamond structure)", "method": "Born–Oppenheimer molecular dynamics in r²SCAN, in VASP (plane waves to 400 eV, the PAW files C_GW_new, the Γ point alone, no spin, and Gaussian smearing of 0.1 eV), in a cell of 184 atoms at the lattice constants of r²SCAN. One atom of the relaxed crystal is given the kick, and our own velocity Verlet integrator moves the atoms on VASP's forces. Friction on the half of the atoms that lie farthest from the kick stands in for the rest of the crystal. A trajectory ends once every atom is back on a site of its own element, though not necessarily its first one, or once the damage has stopped changing. What is left is then relaxed, and counts as damage if an atom is still out of place and the cell lies over 0.5 eV above the perfect one. The kick is raised in strides of 20%, or more while no atom gets far, and the first stride that leaves damage is halved. Where an atom first went over 1.8 bonds and came back, at under two thirds of the threshold, the kicks 9.5% on either side are tried too.", "limits": "The nuclei are classical and start at rest, with no thermal or zero-point motion, which would blur the threshold. The electrons stay in their lowest state without spin, so excited states and doping play no part. The cell as a whole is neutral, though a vacancy and an interstitial in it can take opposite charges. Damage counts as lasting if it's still there at the end, however small the barrier to its healing, so much of it may not survive at room temperature. A stronger kick doesn't always leave more damage, and a narrow window of damage can be missed between the kicks that were tried, or below them.", "tests_of_the_method": "The cell's size, the friction and the rules for ending a trajectory were tested without DFT, on 180 thresholds in eight classical models of Si, diamond, SiC, GaN, CdTe, quartz and MgO, against longer runs in cells of about 4,000 atoms with no friction, and with the damage relaxed in both. Of the thresholds for any damage, 60% were the same and 86% within 20%, but 8% differed by over a factor of 1.5, and those for a vacancy and an interstitial did about as well. In the same models a search in steps of 9.5% found a lower window of damage in a tenth of the cases, a median 30% lower. The PAW files' errors at short range are from two free atoms' energy in r²SCAN, in VASP at 400 eV, less that with all electrons, in PySCF. Of 24 relaxed vacancy–interstitial pairs that were drawn at random (in Al2O3, AlN, GaAs, Ge, MgO, Si3N4, SiC, SiGe, SiO2), and run for 0.5 ps at about 250 K, 24 lasted. ", "lab_check": "In tetrahedral semiconductors this method passed its check against measurements. It sets r²SCAN's least threshold for a vacancy and an interstitial, over 10 to 16 directions, against one study's least threshold for each atom, as measured by irradiation with electrons: Si in Si, 10.4 against 12.9 eV (−19%, Loferski and Rappaport, Phys. Rev. 111, 432 (1958)); Ge in Ge, 9.52 against 14.5 eV (−34%, Loferski and Rappaport, Phys. Rev. 111, 432 (1958)); C in diamond, 31.1 against 35 eV (−11%, Phys. Rev. B 14, 3690 (1976)); C in SiC (3C), 18 against 21 eV (−14%, Limoge, C. R. Physique 9, 370 (2008)); As in GaAs, 10.4 against 10 eV (+4%, Barry et al., IEEE Trans. Nucl. Sci. 37, 1726 (1990)); P in InP, 10.4 against 8 eV (+30%, Massarani and Bourgoin, Phys. Rev. B 34, 2470 (1986)); Ga in GaN, 23.7 against 19 eV (+25%, IEEE Trans. Nucl. Sci. (2002)). The median error is 19%, against a pass mark of 25%. Of the 13 pairs whose measured values differ by a factor of 1.5 or more, 11 are in the right order, against a mark of 80%, and the error in their log ratios is 32% of those ratios' size, against a mark of 50%. Our rule for an empty site was changed after InP's first results had been seen. That is 7 of the 14 atoms that were planned, and the rest were left out for their cost and their little use in chips. Indium in InP wasn't among them, as its two measurements disagree (3 to 4 eV, and 6.7), but our 10.4 eV is at least 55% over both, and with 6.7 the pairs' order would just miss its mark. Our damage may be among any element and has to last only a picosecond or less, whereas a measurement is put down to one element, and sees only defects that last far longer.", "crystal_in_r²SCAN": {"name": "C (diamond structure)", "axes_in_which_directions_are_indexed_Å": {"a": [3.558, 0.0, 0.0], "b": [0.0, 3.558, 0.0], "c": [0.0, 0.0, 3.558]}, "volume_per_atom_Å³": 5.63, "masses_Da": {"C": 12.01}, "shortest_distance_between_the_supercell's_images_Å": 11.0, "the_struck_atom's_bonds_Å": {"C": [1.54, 1.54, 1.54, 1.54]}, "the_struck_atom's_Bader_charge": 0.0, "mean_Bader_charges": {"C": 0.0}}, "threshold_in_r²SCAN_for_any_lasting_damage": {"least_found": {"eV": 26.0, "direction": "random direction 6, along [−0.04 −0.73 1], 35° from pointing at a bonded neighbour"}, "mean_over_random_directions": {"eV": 39.5, "standard_error_eV": 3.9, "standard_error_as_percent": 10, "directions": 6}}, "threshold_in_r²SCAN_for_a_vacancy_and_an_interstitial": {"least_found": {"eV": 31.1, "direction": "about 3° off [1 0 0], 52° from pointing at a bonded neighbour"}, "mean_over_random_directions": {"eV": 45.6, "standard_error_eV": 3.7, "standard_error_as_percent": 8, "directions": 6}}, "by_direction_in_r²SCAN": [{"direction": "about 3° off [1 0 0], 52° from pointing at a bonded neighbour", "unit_vector": [0.999, 0.048, 0.021], "for_any_lasting_damage_eV": 31.1, "for_a_vacancy_and_an_interstitial_eV": 31.1}, {"direction": "about 3° off [1 1 1], 3° from pointing at a bonded neighbour", "unit_vector": [0.619, 0.559, 0.552], "for_any_lasting_damage_eV": 34.2, "for_a_vacancy_and_an_interstitial_eV": 34.2}, {"direction": "about 3° off [−1 −1 −1], 69° from pointing at a bonded neighbour", "unit_vector": [-0.619, -0.555, -0.556], "for_any_lasting_damage_eV": 34.2, "for_a_vacancy_and_an_interstitial_eV": 34.2, "note": "In this direction the damage was watched three times as long as in others, since that of one kick had healed, or seemed to change, after the usual time."}, {"direction": "about 3° off [1 1 0], 37° from pointing at a bonded neighbour", "unit_vector": [0.737, 0.675, -0.028], "for_any_lasting_damage_eV": 59.0, "for_a_vacancy_and_an_interstitial_eV": 59.0}, {"direction": "random direction 1, along [0.69 1 −0.38], 54° from pointing at a bonded neighbour", "unit_vector": [0.543, 0.784, -0.302], "for_any_lasting_damage_eV": 44.8, "for_a_vacancy_and_an_interstitial_eV": 44.8}, {"direction": "random direction 2, along [−1 0.19 0], 47° from pointing at a bonded neighbour", "unit_vector": [-0.982, 0.189, 0.0], "for_any_lasting_damage_eV": 34.2, "for_a_vacancy_and_an_interstitial_eV": 34.2}, {"direction": "random direction 3, along [−1 −0.48 0.9], 16° from pointing at a bonded neighbour", "unit_vector": [-0.701, -0.335, 0.629], "for_any_lasting_damage_eV": 53.8, "for_a_vacancy_and_an_interstitial_eV": 53.8}, {"direction": "random direction 4, along [−1 −0.52 −0.09], 43° from pointing at a bonded neighbour", "unit_vector": [-0.884, -0.462, -0.078], "for_any_lasting_damage_eV": 37.4, "for_a_vacancy_and_an_interstitial_eV": 41.0}, {"direction": "random direction 5, along [−1 −0.32 −0.49], 54° from pointing at a bonded neighbour", "unit_vector": [-0.863, -0.278, -0.423], "for_any_lasting_damage_eV": 41.0, "for_a_vacancy_and_an_interstitial_eV": 41.0}, {"direction": "random direction 6, along [−0.04 −0.73 1], 35° from pointing at a bonded neighbour", "unit_vector": [-0.028, -0.59, 0.807], "for_any_lasting_damage_eV": 26.0, "for_a_vacancy_and_an_interstitial_eV": 59.0}], "structures": {"about": "Lengths are in Å, positions are Cartesian, and atoms are counted from 0.", "primitive_cell": {"symbols": ["C", "C"], "cell": [[0.0, 1.7788, 1.7788], [1.7788, 0.0, 1.7788], [1.7788, 1.7788, 0.0]], "positions": [[2.6682, 2.6682, 2.6682], [0.0, 0.0, 0.0]]}, "struck_atom_of_the_primitive_cell": 0, "supercell_in_primitive_vectors": [[-5, 2, 3], [3, 3, -2], [-4, 2, -2]], "struck_atom_of_the_supercell": {"number": 0, "starts_at": [11.562, -9.783, -4.447]}}, "run_times": ["a leg of a r²SCAN trajectory in VASP, 127 runs (184 atoms): 202 to 6,146 s each on 32 vCPUs (AMD EPYC, Intel Xeon).", "r²SCAN relaxation after a trajectory, in VASP, 16 runs (184 atoms): 360 to 1,085 s each on 32 vCPUs (AMD EPYC, Intel Xeon)."]}